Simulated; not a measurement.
{"material": "amorphous C₇₀Si₃₀ at 2.826 g/cm³", "family": "covalent amorphous films", "design": {"base": "C", "second": "Si", "second_percent": 30, "third": null, "third_percent": 0, "fourth": null, "fourth_percent": 0, "packing": 101}, "nominal_atomic_percent": {"C": 70.0, "Si": 30.0}, "method": "One cell of this glass, which learned potentials quenched from the melt and DFT then relaxed. One cell's values scatter about the glass's. Springs hindered gas molecules from forming while it was hot, and where there is Si they also hinder any O from bonding to C or H. The density is an input. So fast a quench leaves far more dangling bonds than a real film has, and the composition may really crystallise or unmix. VASP then calculated the cells in r²SCAN+rVV10 at one k-point, without spin. A cell counts as relaxed if no force is over 0.15 eV/Å. A learned potential proposes how the ions follow a strain or a field, and directions in which it slides are pinned. That can leave one cell's modulus a fifth too high. The moduli are Voigt's averages, an upper bound. Neighbours are counted within 0.4 Å of the sum of their covalent radii but not across four-membered rings, and their means are over the atoms other than hydrogen. The mean bond length averages each kind of bond's median, and leaves out bonds to hydrogen. The formation energy is from the elements' crystals and molecules, whose runs had their own cutoff and k-meshes, with no correction. The electrons' responses are plain r²SCAN's. The spectrum is of independent electrons on a finer mesh, with the empty bands raised by HSE06's shift. The index is at 633 nm, from ε∞ in a finite field, with that spectrum's dispersion. A defect's absorption can pull a cell's index below √ε∞.", "check_against_measurements": {"summary": "Against measurements on deposited films, at their measured densities, this method's mean error, and its root-mean-square error in a change, were: Young's modulus 15% high and 31% (9 cases, and 4 with no value); index 31% high and 76% (10 cases, and 7 with no value); dielectric constant κ 4% low and 23% (13 cases, and 1 with no value). Over amorphous materials of all sorts, they were 1% high and 2% for 50 bond lengths, and 1% high and 13% for 53 coordination numbers. The index did no better than predicting no change. No formation energy or thermal conductivity was compared.", "properties": {"Young's modulus": {"bar": "missed, with an error in a change of 31%, against a bar of 22% and 143% for predicting no change", "least_change_taken_as_resolved": "37%"}, "dielectric constant κ": {"bar": "missed, with an error in a change of 23%, against a bar of 15% and 40% for predicting no change", "least_change_taken_as_resolved": "27%"}, "mean bond length": {"bar": "missed, with an error in a change of 2.7% among films, against a bar of 2% and 22% for predicting no change", "least_change_taken_as_resolved": "4%"}, "mean coordination number": {"bar": "missed, with an error in a change of 13% (15% among films), against a bar of 10% and 69% for predicting no change", "least_change_taken_as_resolved": "17%"}}, "failed": {"refractive index": "an error in a change of 76%, against a bar of 3.5% and 18% for predicting no change"}}, "atoms_in_the_cell": {"C": 70, "Si": 30}, "density_g_per_cm3": 2.826, "youngs_modulus_gpa": 297.812, "mean_coordination": 3.66, "mean_bond_length_angstrom": 1.76, "formation_energy_ev_per_atom": 0.508, "pressure_gpa": 3.613, "bulk_modulus_gpa": 190.781, "shear_modulus_gpa": 120.102, "hse06_gap_between_levels_at_gamma_ev": 0.519, "failures": ["It gave no response to a field. Its gap in r²SCAN is under 0.25 eV, which is too narrow for a finite field."], "structure_from_the_learned_potential": {"cubic_cell_side_angstrom": 9.964, "positions_angstrom": {"C": [[0.112, 2.372, 9.37], [9.622, 6.781, 4.823], [2.395, 2.39, 2.643], [7.36, 3.808, 2.721], [7.099, 2.732, 0.0], [5.684, 0.093, 2.481], [8.471, 1.683, 5.698], [3.607, 9.655, 7.077], [8.832, 7.588, 5.873], [6.479, 3.811, 7.792], [5.593, 5.835, 9.011], [8.338, 7.625, 8.484], [6.258, 2.802, 2.263], [9.747, 0.508, 0.924], [9.632, 1.12, 5.013], [2.914, 4.645, 4.924], [5.197, 0.978, 3.473], [1.345, 1.75, 7.365], [1.578, 1.43, 3.359], [0.863, 6.104, 5.303], [7.037, 9.934, 8.856], [9.334, 8.159, 9.503], [3.903, 9.627, 9.409], [7.843, 3.893, 0.229], [3.344, 2.023, 1.544], [8.152, 3.092, 3.79], [6.735, 9.553, 0.291], [4.54, 6.799, 9.212], [9.732, 1.96, 0.717], [7.659, 4.708, 7.862], [0.281, 1.765, 3.888], [3.646, 1.81, 5.268], [5.371, 4.526, 8.651], [3.652, 7.55, 4.822], [6.323, 0.586, 1.291], [6.623, 1.946, 1.155], [7.079, 6.048, 5.727], [9.23, 8.994, 6.063], [5.404, 2.343, 3.369], [1.508, 9.351, 5.146], [7.325, 7.5, 5.299], [1.568, 3.108, 7.27], [3.513, 7.739, 3.338], [8.495, 9.655, 6.997], [9.155, 6.828, 3.564], [8.841, 6.797, 7.208], [9.586, 3.03, 1.804], [7.116, 1.217, 7.962], [7.687, 8.873, 7.952], [8.275, 4.79, 9.148], [1.666, 5.257, 4.414], [1.393, 5.237, 2.972], [8.111, 1.019, 6.909], [4.48, 0.352, 8.17], [6.57, 2.456, 8.554], [4.317, 3.66, 9.33], [7.846, 5.717, 6.869], [7.711, 2.727, 5.093], [6.251, 8.368, 5.908], [9.365, 2.637, 3.224], [6.445, 8.866, 7.131], [0.124, 9.788, 5.311], [2.077, 7.211, 7.486], [6.015, 5.235, 5.104], [4.453, 2.647, 6.351], [8.441, 4.118, 1.611], [4.208, 0.564, 4.47], [0.521, 1.367, 8.46], [5.895, 0.016, 7.874], [4.313, 4.681, 2.544]], "Si": [[6.117, 3.479, 5.906], [6.045, 5.116, 3.171], [3.075, 0.441, 0.851], [3.69, 3.226, 3.868], [8.442, 9.1, 1.085], [3.017, 3.966, 6.633], [4.313, 5.959, 5.471], [0.467, 9.68, 9.212], [2.493, 8.795, 8.352], [4.585, 3.371, 1.24], [1.149, 9.448, 1.718], [3.087, 6.116, 2.413], [7.334, 6.355, 9.475], [2.835, 6.537, 0.223], [3.615, 6.134, 7.641], [2.02, 7.658, 5.693], [0.619, 7.321, 0.619], [4.549, 9.004, 5.56], [6.647, 6.806, 1.779], [4.975, 8.341, 2.371], [0.587, 4.044, 8.525], [5.054, 8.383, 0.134], [2.514, 4.331, 9.743], [2.391, 0.768, 6.209], [2.478, 9.756, 3.612], [1.452, 3.753, 1.843], [4.688, 2.197, 8.196], [9.696, 5.817, 2.181], [0.624, 6.037, 7.285], [7.786, 7.996, 3.321]]}}, "structure_relaxed_by_dft": {"cubic_cell_side_angstrom": 9.964, "positions_angstrom": {"C": [[0.074, 2.389, 9.391], [9.634, 6.789, 4.796], [2.393, 2.385, 2.689], [7.444, 3.852, 2.763], [7.09, 2.823, 0.059], [5.653, 0.1, 2.439], [8.514, 1.752, 5.737], [3.583, 9.611, 7.02], [8.836, 7.603, 5.845], [6.49, 3.818, 7.813], [5.562, 5.8, 9.038], [8.337, 7.651, 8.485], [6.492, 2.73, 2.47], [9.662, 0.542, 0.944], [9.654, 1.165, 5.06], [2.933, 4.653, 4.932], [5.218, 0.957, 3.476], [1.362, 1.761, 7.397], [1.6, 1.412, 3.408], [0.845, 6.066, 5.291], [7.002, 0.031, 8.814], [9.304, 8.159, 9.548], [3.697, 9.635, 9.383], [7.874, 3.956, 0.255], [3.294, 1.946, 1.567], [8.265, 3.196, 3.856], [6.755, 9.671, 0.309], [4.487, 6.793, 9.181], [9.669, 1.985, 0.745], [7.648, 4.727, 7.838], [0.325, 1.792, 3.942], [3.673, 1.796, 5.259], [5.369, 4.498, 8.668], [3.656, 7.537, 4.76], [6.27, 0.659, 1.287], [6.542, 2.073, 1.205], [7.06, 6.082, 5.7], [9.195, 9.013, 6.046], [5.605, 2.309, 3.514], [1.491, 9.337, 5.148], [7.335, 7.532, 5.259], [1.53, 3.133, 7.289], [3.491, 7.738, 3.268], [8.458, 9.659, 6.979], [9.212, 6.868, 3.519], [8.831, 6.825, 7.19], [9.619, 3.056, 1.82], [7.363, 1.329, 8.1], [7.676, 8.89, 7.952], [8.339, 4.802, 9.12], [1.677, 5.25, 4.413], [1.444, 5.234, 2.96], [8.124, 1.071, 6.96], [4.396, 0.288, 8.151], [6.655, 2.498, 8.587], [4.298, 3.587, 9.292], [7.822, 5.748, 6.856], [7.79, 2.808, 5.145], [6.24, 8.344, 5.903], [9.442, 2.702, 3.268], [6.4, 8.755, 7.179], [0.139, 9.812, 5.342], [2.061, 7.171, 7.455], [6.012, 5.248, 5.076], [4.47, 2.629, 6.353], [8.507, 4.174, 1.634], [4.226, 0.546, 4.461], [0.58, 1.386, 8.53], [5.706, 9.544, 8.126], [4.371, 4.55, 2.537]], "Si": [[6.114, 3.475, 5.864], [6.064, 5.101, 3.153], [2.956, 0.4, 0.855], [3.681, 3.205, 3.89], [8.396, 9.154, 1.106], [3.03, 3.966, 6.67], [4.318, 5.969, 5.441], [0.457, 9.683, 9.258], [2.409, 8.789, 8.271], [4.529, 3.231, 1.173], [1.076, 9.434, 1.73], [3.122, 6.055, 2.395], [7.315, 6.367, 9.448], [2.838, 6.507, 0.203], [3.624, 6.127, 7.614], [2.02, 7.62, 5.658], [0.648, 7.331, 0.604], [4.546, 8.976, 5.531], [6.603, 6.796, 1.761], [4.922, 8.344, 2.188], [0.463, 4.056, 8.531], [5.057, 8.491, 9.814], [2.491, 4.306, 9.649], [2.39, 0.776, 6.2], [2.483, 9.7, 3.562], [1.507, 3.733, 1.831], [4.75, 2.118, 8.155], [9.754, 5.804, 2.166], [0.607, 6.039, 7.25], [7.823, 7.99, 3.248]]}}, "run_times": ["melt and quenches on learned NEPs in LAMMPS, and an anneal on PET-MAD-S 1.6, 6 runs (100 atoms): 2,993 to 3,253 s each on 4 vCPUs (Intel Xeon).", "r²SCAN+rVV10 relaxation in VASP, 3 runs (100 atoms): 482 to 1,133 s each on 16 vCPUs (AMD EPYC).", "r²SCAN response to a field in VASP, 2 runs (100 atoms): 1,587 to 1,639 s each on 16 vCPUs (AMD EPYC).", "r²SCAN+rVV10 force constants in VASP, with no result: 353 s on 16 vCPUs (AMD EPYC).", "r²SCAN+rVV10 elastic constants in VASP, 3 runs (100 atoms): 617 to 1,255 s each on 16 vCPUs (AMD EPYC).", "HSE06 levels in VASP, 3 runs (100 atoms): 62 to 104 s each on 16 vCPUs (AMD EPYC, Intel Xeon).", "r²SCAN optical spectrum in VASP, 3 runs (100 atoms): 284 to 450 s each on 16 vCPUs (AMD EPYC, Intel Xeon).", "r²SCAN+rVV10 force constants in VASP (100 atoms): 654 s on 16 vCPUs (AMD EPYC).", "r²SCAN response to a field in VASP, with no result: 62 s on 16 vCPUs (AMD EPYC)."]}